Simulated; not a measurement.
{"formula": "Ni8Sn2Ge", "space_group": "Immm", "property": "optical response and colour of a metal", "method": {"name": "r²SCAN", "program": "dft", "known_error": "In our tests on 21 metals, its reflectance near 633 nm missed the measured one by 4 percentage points in the median, but by 19 to 28 in copper, TiN and AuAl₂, and in an earlier test by 38 in VN."}, "notes": ["The spectrum is that of independent particles, without local fields or spin–orbit coupling. The free electrons' damping isn't calculated, but taken as 0.1 eV. The transitions between bands are smeared by 0.1 eV, and their lifetimes, which would smooth peaks and dips, are left out.", "A reflectance is a flat surface's at normal incidence, and the colour is that of its mirror reflection in daylight. They and ε are means over polarisations. The film is free-standing and has that mean ε, and the sunlight is AM1.5G. The sphere is far smaller than the wavelength, and a value for a range is a mean over photon energy.", "The lowest plasmon is taken as the first energy at which ε₁ rises through zero with an ε₂ under 2, or under 5 if that zero is sharp. The strongest peak of energy loss can lie far higher. Over 8 eV ε₁ often grazes zero, so the plasmon can be many eV wide, and another zero could have counted. Its energy hasn't been tested against measurement."], "values": {"unscreened_plasma_energy_of_free_electrons_eV": 4.27, "least_unscreened_plasma_energy_over_polarisations_eV": 3.57, "polarisation_of_plasmon_and_onset": "along a", "lowest_plasmon_eV": 14.86, "interband_onset_eV": null, "reflectance_percent": {"450 nm": 43, "550 nm": 55, "633 nm": 60, "650 nm": 61}, "permittivity_at_633_nm": {"ε1": -7.0, "ε2": 15}, "interband_ε2": {"0.5 eV": 68, "0.75 eV": 44, "1 eV": 36, "1.25 eV": 27, "1.5 eV": 22, "2 eV": 14, "3 eV": 7.8, "5 eV": 7.7}, "plasmonic_quality_−ε1/ε2_at_633_nm": 0.46, "colour_CIELAB": {"L*": 79, "a*": 1, "b*": 12, "C*": 12}, "sunlight_absorbed_by_an_opaque_piece_percent": 39, "daylight_through_a_10_nm_film_percent": 34, "width_of_hyperbolic_range_eV": 0.0, "absorption_of_a_small_sphere_in_water_um2_per_um3": {"400 to 700 nm": 24, "700 to 1350 nm": 5.4}, "mean_interband_ε2_from_800_to_2500_nm": 36}, "structure": {"cell": {"a": 4.195, "b": 5.388, "c": 12.515}, "sites": [["Ni", "4g", 0, 0.2371, 0], ["Ni", "4i", 0, 0, 0.1763], ["Ni", "8l", 0, 0.2501, 0.3538], ["Sn", "4j", 0.5, 0, 0.324], ["Ge", "2b", 0, 0.5, 0.5]], "relaxed_in": "r²SCAN", "starting_structure": "a calculated one from the Alexandria database"}, "ground_state": {"method": "r²SCAN", "program": "dft", "energy_above_hull_meV_per_atom": 94, "magnetic_order": "none"}, "notes_on_the_results": {"notes": ["The free electrons' plasma energy is 4.27 eV (5.0 along a, 3.6 along b and 4.2 along c). The plasmon is given for light polarised along a, where the crystal conducts best. That polarisation's ε₁ first rises through zero at 2.97 eV, but with an ε₂ of 7.5 that is too damped to count as a plasmon. The lowest zero that is sharp, or has little loss, is the plasmon at 14.86 eV.", "For light polarised along a, the ε₂ of the transitions between bands is already over 1 at 0.3 eV, the lowest energy that is looked at, so no onset is given. A clear window, in which it stays under 1 just above the plasmon, is looked for only where the plasmon lies under 5 eV.", "The absorption of a small sphere of it in water has no strong, clear peak between 0.5 and 5 eV, but rises to 51 μm² per μm³ by 5 eV. The sphere's plasmon needs ε₁ near −3.5 and a small ε₂.", "From 5.87 eV to 6.31 eV, ε₁ is negative for one polarisation and positive for another, and that is the widest of several such stretches. But to count as hyperbolic it has to be larger in size than ε₂ in both, and no such range is 0.05 eV wide. Within that stretch it comes nearest at 6.04 eV, where ε is 0.52 + 7.2i along a, 0.33 + 6.8i along b and −0.34 + 7.1i along c."]}, "run_times": {"this_property": ["r²SCAN single point with independent-particle optics (11 atoms, 480 k-points, 240-point k-mesh for the optics, 180 bands, k·p interpolation between the k-points): 3.3 min on 4 vCPUs (Intel Xeon)."]}}